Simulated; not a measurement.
{"formula": "GaP", "space_group": "F-43m", "property": "a dopant's or impurity's charge states, levels and formation energy", "of": {"defect": "interstitial K"}, "series": ["Guests between the atoms in GaP (F-43m)", "K between the atoms in different crystals"], "results": {"r²SCAN": {"method": {"name": "r²SCAN supercell at one k-point, searched from several starting structures in PBEsol, corrected for its size, and set against HSE06's band edges, with the energies of the states that are stable or nearly so from a larger supercell of 128 atoms", "program": "VASP 6.6.1 for the supercells and the alignment of the band edges, and our DFT code for the host's permittivities, gap in HSE06 and competing phases, with our own scripts for the search, the relaxations and the size correction", "known_error": "As it's run here, against 10 measured levels of interstitials (all in Si or Ge), this method was 0.08 eV off on average, or 7% of the gap (18% at worst), where guessing mid-gap is 27% off. Any that it didn't find in the gap (2) count as at its edge. That passed our mark. The tests of the method as it's run here weren't blind: the calculation, and our rules for which values count, were refined after results on those cases had been seen, though nothing was fitted to them. Formation energies were checked only for 8 interstitial 3d metals in Si, and were 0.43 eV (16%) from measured ones on average, and mostly too low.", "formation_energies": "They are VASP's, all raised by 0.01 eV, which is our DFT code's difference from it on single points at a charge of +1, each with its own elements. That is because VASP's PAW files here are lighter."}, "values": {"host_band_gap_in_HSE06_eV": 2.26, "stable_charges": [1], "further_charges_may_be_stable": true, "transition_levels": [], "formation_energy_with_fermi_level_at_valence_band_top_eV": {"+1": 3.12}, "formation_energy_with_fermi_level_in_mid_gap_eV": 4.25, "growth_for_these_energies": {"favours_the_defect": "most", "chemical_potentials_from_elements_at_0_K_eV": {"K": -0.59}, "in_equilibrium_with": ["solid K₃Ga₁₃ from the Materials Project", "solid K₃Ga₃P₄ (structure by analogy)"]}}, "bader_charges": {"method": "Bader's partition of r²SCAN's density in our DFT code, on VASP's structures and spins, in units of e. They are usually much smaller than formal charges.", "by_the_cell's_charge": {"+1": {"guest": 0.59, "nearest_neighbours": [{"element": "Ga", "count": 4, "mean_charge": 0.86, "in_the_perfect_crystal": 0.92}, {"element": "P", "count": 6, "mean_charge": -0.94, "in_the_perfect_crystal": -0.92}]}, "−1": {"guest": 0.63, "nearest_neighbours": [{"element": "Ga", "count": 4, "mean_charge": 0.73, "in_the_perfect_crystal": 0.92}, {"element": "P", "count": 6, "mean_charge": -0.99, "in_the_perfect_crystal": -0.92}]}}}, "second_code": {"method": "Our DFT code repeated the stable states in r²SCAN as single points on VASP's structures and spins, with its own PAW files and its own energies of the elements. It then searched each for a lower electronic state, with the spin free and the atoms held. The structures, the band edges, any change in a larger supercell and any hydrogen-like estimate are taken from the first calculation, so those aren't checked.", "formation_energy_from_the_elements_in_mid_gap": {"VASP_eV": 3.65, "dft_eV": 3.66, "difference_as_percent": 0.2}, "search_by_charge": {"+1": "It found no state more than 0.05 eV lower.", "−1": "It found no state more than 0.05 eV lower."}}}, "HSE06": {"method": {"name": "HSE06 supercell at one k-point, with the atoms relaxed from where r²SCAN left them after a search in PBEsol, and corrected for its size, with r²SCAN's changes of energy in a larger supercell of 128 atoms", "program": "Our DFT code, after the semilocal runs in VASP 6.6.1, with our own scripts for the search, the relaxations and the size correction", "known_error": "As it's run here, against 9 measured levels of interstitials (all in Si or Ge), this method was 0.13 eV off on average, or 12% of the gap (28% at worst), where guessing mid-gap is 26% off. Any that it didn't find in the gap (2) count as at its edge. That missed our pass mark, since it lacked over a fifth of the levels. It gave no value for 1 more. The tests of the method as it's run here weren't blind: the calculation, and our rules for which values count, were refined after results on those cases had been seen, though nothing was fitted to them."}, "values": {"host_band_gap_eV": 2.26, "stable_charges": [1], "further_charges_may_be_stable": true, "transition_levels": []}}, "DD-RSH-CAM": {"method": {"name": "DD-RSH-CAM supercell at one k-point, with the atoms relaxed from where r²SCAN left them after a search in PBEsol, and corrected for its size, with r²SCAN's changes of energy in a larger supercell of 128 atoms", "program": "Our DFT code, after the semilocal runs in VASP 6.6.1, with our own scripts for the search, the relaxations and the size correction", "known_error": "As it's run here, against 9 measured levels of interstitials (all in Si or Ge), this method was 0.23 eV off on average, or 20% of the gap (54% at worst), and mostly too high, where guessing mid-gap is 26% off. Any that it didn't find in the gap (2) count as at its edge. That missed our pass mark, since it lacked over a fifth of the levels. It gave no value for 1 more. The tests of the method as it's run here weren't blind: the calculation, and our rules for which values count, were refined after results on those cases had been seen, though nothing was fitted to them."}, "values": {"host_band_gap_eV": 2.31, "stable_charges": [1], "further_charges_may_be_stable": true, "transition_levels": []}}}, "agreement": "The functionals r²SCAN, HSE06 and DD-RSH-CAM agree that this defect can turn positive (a donor level), and that it is stable at a charge of +1. A level counts here however deep it is, and needn't dope the crystal. Further charges may be stable in each. These results aren't independent: the hybrids start from r²SCAN's structures and spins, or from each other's, and try no other charge, and r²SCAN takes HSE06's band edges.", "formation_energy_from_the_elements_in_mid_gap": {"about": "The guest comes from its element at 0 K, and any atom that it replaces returns to its own, so no compound limits their chemical potentials. The Fermi level is in the middle of HSE06's gap, and each method has its own lowest charge there. The elements have r²SCAN's structures and magnetic orders in each method, but for weak moments and moves worth under 0.05 eV, and any change that r²SCAN found in a larger supercell is added in each. Unless it's noted otherwise, the r²SCAN and rev-vdW-DF2 values are VASP's, shifted by our DFT code's difference from it on single points in r²SCAN. The HSE06 value comes from the same code and supercells as its levels, with no dispersion forces. The rev-vdW-DF2 value comes from single points in VASP on r²SCAN's structures and spins, at each charge within 0.5 eV of the lowest in r²SCAN. HSE06's and rev-vdW-DF2's formation energies haven't been checked against measurements.", "r²SCAN": {"program": "VASP, shifted towards our DFT code", "charge": 1, "energy_eV": 3.66}, "HSE06": {"program": "our DFT code", "charge": 1, "energy_eV": 3.86, "by_charge_with_fermi_level_at_valence_band_top_eV": {"+1": 2.73}}, "rev-vdW-DF2": {"program": "VASP, shifted towards our DFT code", "charge": 1, "energy_eV": 3.46}, "agreement": {"on_the_sign": "they agree", "spread_eV": 0.4, "spread_as_percent_of_the_mean_size": 11}}, "explaining_quantities": {"about": "These are for the first supercell, and the charges that came out stable, except those whose energy is only an estimate. Each functional relaxes from the last one's structure, and stops once it's predicted to gain under 8 meV more (16 in r²SCAN, after its first step), so distances may be a few hundredths of an Å off its own minimum, or still the last one's. One k-point can split bonds that should be equal, by as much as 6% for a soft centre in a narrow gap, and so a splitting of that size doesn't show a real distortion. A guest's move off its site may be false too. Orbitals are Kohn–Sham ones at the supercell's one k-point, which misses the band edges, and count from that functional's own valence-band top with no correction for the cell's charge, so they aren't transition levels. The nearest atoms needn't all be bonded.", "host_band_edges_on_r²SCAN's_structure_with_the_mean_potentials_aligned": {"r²SCAN": {"valence_band_top_eV": 0.0, "conduction_band_bottom_eV": 1.85}, "HSE06": {"valence_band_top_eV": -0.25, "conduction_band_bottom_eV": 2.01}}, "host_static_permittivity_in_r²SCAN_principal_values": [11.4, 11.4, 11.4], "r²SCAN": {"moments_and_shares": "within VASP's atomic spheres", "by_charge": {"+1": {"nearest_atoms_Å": {"Ga": [2.6, 2.6, 2.6, 2.6], "P": [2.81, 2.81, 2.81, 2.81, 2.81, 2.82]}, "largest_move_of_a_host_atom_Å": 0.25, "the_cell's_moment_μB": 0, "highest_filled_orbital": {"eV": -0.13, "percent_on_the_guest": 0}, "lowest_empty_orbital": {"eV": 2.15, "percent_on_the_guest": 6}}, "-1": {"is_settled": false, "nearest_atoms_Å": {"P": [2.68, 2.76, 2.78, 2.94, 2.97, 3.01], "Ga": [2.71, 2.73, 2.75, 2.87]}, "largest_move_of_a_host_atom_Å": 1.55, "the_cell's_moment_μB": 0, "highest_filled_orbital": {"eV": 1.14, "percent_on_the_guest": 2}, "lowest_empty_orbital": {"eV": 2.26, "percent_on_the_guest": 2}}}}, "HSE06": {"moments_and_shares": "Hirshfeld's and Voronoi's, in our DFT code", "by_charge": {"+1": {"nearest_atoms_Å": {"Ga": [2.6, 2.6, 2.61, 2.61], "P": [2.79, 2.79, 2.8, 2.8, 2.8, 2.81]}, "largest_move_of_a_host_atom_Å": 0.26, "the_cell's_moment_μB": 0, "highest_filled_orbital": {"eV": -0.2, "percent_on_the_guest": 0}, "lowest_empty_orbital": {"eV": 2.59, "percent_on_the_guest": 2}}, "-1": {"is_settled": false, "nearest_atoms_Å": {"P": [2.65, 2.75, 2.76, 2.93, 2.96, 3.0], "Ga": [2.72, 2.75, 2.76, 2.86]}, "largest_move_of_a_host_atom_Å": 1.53, "the_cell's_moment_μB": 0, "highest_filled_orbital": {"eV": 1.26, "percent_on_the_guest": 1}, "lowest_empty_orbital": {"eV": 2.69, "percent_on_the_guest": 1}}}}, "DD-RSH-CAM": {"moments_and_shares": "Hirshfeld's and Voronoi's, in our DFT code", "by_charge": {"+1": {"nearest_atoms_Å": {"Ga": [2.6, 2.6, 2.61, 2.61], "P": [2.79, 2.79, 2.79, 2.79, 2.8, 2.8]}, "largest_move_of_a_host_atom_Å": 0.26, "the_cell's_moment_μB": 0, "highest_filled_orbital": {"eV": -0.19, "percent_on_the_guest": 0}, "lowest_empty_orbital": {"eV": 2.65, "percent_on_the_guest": 2}}, "-1": {"is_settled": false, "nearest_atoms_Å": {"P": [2.65, 2.75, 2.76, 2.92, 2.95, 2.99], "Ga": [2.71, 2.74, 2.75, 2.86]}, "largest_move_of_a_host_atom_Å": 1.53, "the_cell's_moment_μB": 0, "highest_filled_orbital": {"eV": 1.28, "percent_on_the_guest": 1}, "lowest_empty_orbital": {"eV": 2.75, "percent_on_the_guest": 1}}}}}, "structure": {"host": {"relaxed_in": "r²SCAN", "relaxed_by": "our DFT code", "cell": {"a": 5.452}, "sites": [["Ga", "4a", 0, 0, 0], ["P", "4c", 0.25, 0.25, 0.25]], "starting_structure": "a measured one from the Crystallography Open Database"}, "defect_in_r²SCAN": {"supercell_vectors_Å": [[-8.178, 0.0, 8.178], [0.0, 8.178, 8.178], [-8.178, 8.178, 0.0]], "the_16_nearest_atoms_from_the_guest_by_charge_Å": {"+1": [["Ga", 1.5, -1.5, -1.5], ["Ga", -1.5, -1.5, 1.5], ["Ga", 1.5, 1.5, 1.51], ["Ga", -1.5, 1.5, -1.5], ["P", 0.0, 2.81, 0.0], ["P", -2.81, -0.01, 0.0], ["P", 0.0, -0.01, -2.81], ["P", 0.0, -0.01, 2.81], ["P", 2.81, -0.01, 0.01], ["P", 0.0, -2.82, 0.0], ["Ga", 1.38, 4.1, -1.38], ["Ga", -4.11, 1.37, 1.38], ["Ga", 1.38, 1.36, -4.11], ["Ga", -4.1, -1.4, -1.38], ["Ga", -1.37, 4.11, 1.38], ["Ga", 4.12, 1.36, -1.37]], "-1, not settled": [["P", -0.19, 0.23, -2.66], ["Ga", -1.62, 1.67, -1.39], ["Ga", -1.71, -1.24, 1.73], ["Ga", 1.29, 1.73, 1.7], ["P", -0.3, -2.71, 0.45], ["P", 2.73, 0.32, 0.39], ["Ga", 2.02, -2.03, -0.2], ["P", -2.93, 0.22, 0.2], ["P", -0.19, 2.96, 0.19], ["P", -0.21, 0.24, 2.99], ["P", 2.52, -2.45, -2.49], ["Ga", -1.56, -3.87, -1.09], ["Ga", -1.55, -1.12, -3.9], ["Ga", 1.15, 1.58, -3.9], ["Ga", 3.91, 1.6, -1.12], ["Ga", 3.97, -1.18, 1.66]]}}}, "notes": {"on all the methods": ["Charges from +1 to −1 were calculated, in a supercell of 54 atoms whose images lie 11.6 Å apart. There, at one mean-value k-point, away from Γ, VASP relaxed 75 defect structures with PBEsol, and then, with r²SCAN, the best at each charge that the defect held. A relaxation stops, often at its first step in the second functional, once it is predicted to gain under 4 meV more in the first or 8 meV in the second (16 after its first step), and that gain is counted. One that runs out of steps may have up to 50 meV left. The size correction (after Kumagai and Oba) uses a static permittivity of 11.4. Of the structures in PBEsol, 60 began from random places, at charges of +1, 0 and −1, and three of these came to no usable end. An earlier best structure at each such charge was also relaxed further in PBEsol, towards a tolerance of 0.2 meV. Where PBEsol left other forms near the best there, the lowest few were relaxed in r²SCAN too. That stage, with its finds carried to nearby charges, lowered the first supercell's own state by 0.92 eV at −1.", "At a charge of −1 the defect has more electrons than its kind usually holds. The extra electrons may be trapped on the host's atoms beside it, and no run shows whether they would be lower if trapped far away.", "Only its likeliest places and some random ones were calculated, so a lower one may have been missed.", "A guest that takes a host atom's site, and leaves that atom between the others, can count as this defect too, but the search often misses such forms. The values aren't compared with those of the two as separate defects, which may cost less.", "Only the nearest neighbours are listed, so longer bonds may be left out.", "Every value leaves out spin–orbit coupling, which in r²SCAN narrows the host's gap by 0.03 eV (1%).", "The host was relaxed with its symmetry kept. On a coarser k-mesh that both codes took, VASP's gap with the supercell's PAW files differs from our DFT code's in HSE06 by +0.000 eV (+0.0%), and in DD-RSH-CAM by +0.011 eV (+0.5%).", "DD-RSH-CAM's share of exact exchange comes from the electronic permittivity in r²SCAN, and wasn't made self-consistent. Fitted to the screening in the random-phase approximation on r²SCAN's bands, its inverse range is 1.25 Å⁻¹.", "The search can still miss a lower structure. In 91 settled defects of a random sample, twelve further random starting structures at each charge that they held lowered the least energy at some Fermi level by over 0.1 eV in 11, in r²SCAN's first supercell. The median of those falls was 0.4 eV (17% of the gap), and the largest 1.9 eV. Counting unstable charges too, 27 of 424 states fell by over 0.1 eV. This record's search had one more round than was tested there, and how often that still misses a structure wasn't measured.", "To scale any error here, 0.1 eV is 4.4% of this crystal's gap in HSE06. The tests and other runs of ours that the methods' notes cite mostly used earlier builds of the programs."], "on r²SCAN": ["Aligned by the mean electrostatic potential, HSE06's valence-band top lies 0.25 eV below r²SCAN's, and its conduction-band bottom 0.16 eV above r²SCAN's, whose gap is 1.85 eV with the supercell's settings. Unless it is said below, a deep level stays put while those edges move, so its depth changes by that edge's shift.", "With r²SCAN, VASP also relaxed the states that are stable or nearly so in a larger supercell, of 128 atoms whose images lie 15.4 Å apart, and corrected them likewise. That changed their energies by −0.11 eV at +1, −0.18 eV at 0, −0.12 eV at 0 with the electron trapped and −0.32 eV at −1. The results include those changes, while the structures are the first cell's. Any other charge takes the change of the nearest one that was repeated without a trapped carrier. Counting from the valence-band top, the first cell alone gave (+1/−1) at 2.07 eV. Not all of that is settled. A still larger cell might move (+1/−1) and the formation energy by up to as much again, either way.", "At a charge of +1, it has 4 Ga at 2.60 Å and 6 P at 2.81 Å. At a charge of −1, it has 6 P at 2.68 to 3.01 Å and 4 Ga at 2.71 to 2.87 Å, and one Ga atom has moved 1.6 Å off its site.", "From its element at 0 K, whatever else that would form, it costs 0.59 eV less.", "These further numbers aren't settled. The distortion that traps the electron costs 0.16 eV, so that its light would peak at 2.03 eV.", "A charge more negative than 0 would be unusual for this defect, and isn't counted. Whether a charge more negative than +1 is stable isn't known, since that turns on an energy that this method can't give.", "These numbers aren't settled, and are only for information. With the Fermi level at the valence-band top, the formation energy came out at 5.31 eV at a charge of 0 and 7.05 eV at −1. Counted from the valence-band top, the runs put the level (+1/−1) at 1.96 eV.", "The chemical potentials rest on energies at 0 K in r²SCAN, by our DFT code, of the elements, the host and any competing phases, each relaxed within its symmetry and searched for lower magnetic states in small cells. Those phases were picked from lists of known and predicted crystals by earlier calculations and learned potentials' estimates, so one may have been missed. Unmeasured cells that seem to be only the host with a little of the guest weren't counted.", "The potentials depend on a compound of which our lists have no measured structure. If it isn't really so stable, the defect would usually cost less."], "on HSE06": ["Our DFT code then relaxed the perfect cell and four of the defect's structures in HSE06, on the same lattice. The perfect cell's atoms hardly moved. The valence-band top is the perfect cell's highest level, moved by HSE06's step from its k-point to the true top, and the gap of 2.3 eV is HSE06's by our DFT code.", "The study in r²SCAN has these doubts. A charge more negative than 0 would be unusual for this defect, and isn't counted. Whether a charge more negative than +1 is stable isn't known, since that turns on an energy that this method can't give. The hybrid started only from its structures, so a level beside a charge of −1 isn't settled here either.", "At each structure's end our DFT code searched for a lower electronic state, with the net spin free. The atoms were held in that search, so it can miss a state that is lower only once they have moved. For the states that count it found none more than 0.03 eV lower.", "With r²SCAN, VASP also relaxed the states that are stable or nearly so in a larger supercell, of 128 atoms whose images lie 15.4 Å apart, and corrected them likewise. That changed their energies by −0.11 eV at +1, −0.12 eV at 0 and −0.32 eV at −1. HSE06 wasn't run in that cell, and its energies at those charges are given the same changes. A still larger cell might move a level by up to as much again, either way. Any other charge takes the change of the nearest one that was repeated without a trapped carrier. Where its own electron is spread and not trapped, that state takes the change of the one without it.", "As the Fermi level rises through the gap, the defect's charge seems to go from +1 to −1. (+1/−1) isn't settled, and came out 2.02 eV above the valence-band top and 0.24 eV below the conduction-band bottom. It takes more than one electron at once (negative U), and there the charge 0 lies 0.21 eV higher by a hydrogen-like estimate.", "Counting from the valence-band top, the study from r²SCAN's energies, in the same gap, has (+1/−1) at 1.96 eV. Not all of that study's levels are settled.", "At a charge of +1, it has 4 Ga at 2.61 Å and 6 P at 2.80 Å. At a charge of −1, it has 6 P at 2.65 to 3.00 Å and 4 Ga at 2.72 to 2.86 Å, and one Ga atom has moved 1.5 Å off its site.", "The defect's own relaxation in HSE06 gained 0.02 eV at +1, 0.02 eV at 0 and 0.02 eV at −1."], "on DD-RSH-CAM": ["Our DFT code then relaxed the perfect cell and four of the defect's structures in DD-RSH-CAM, on the same lattice. The perfect cell's atoms hardly moved. The valence-band top is the perfect cell's highest level, moved by DD-RSH-CAM's step from its k-point to the true top, and the gap of 2.3 eV is DD-RSH-CAM's by our DFT code. DD-RSH-CAM's share of exact exchange falls from 100% at short range to 11% at long range, which is the inverse of the crystal's electronic permittivity, and is half way between at 0.4 Å.", "The study in r²SCAN has these doubts. A charge more negative than 0 would be unusual for this defect, and isn't counted. Whether a charge more negative than +1 is stable isn't known, since that turns on an energy that this method can't give. The hybrid started only from its structures, so a level beside a charge of −1 isn't settled here either.", "At each structure's end our DFT code searched for a lower electronic state, with the net spin free. The atoms were held in that search, so it can miss a state that is lower only once they have moved. For the states that count it found none more than 0.03 eV lower.", "With r²SCAN, VASP also relaxed the states that are stable or nearly so in a larger supercell, of 128 atoms whose images lie 15.4 Å apart, and corrected them likewise. That changed their energies by −0.11 eV at +1, −0.12 eV at 0 and −0.32 eV at −1. DD-RSH-CAM wasn't run in that cell, and its energies at those charges are given the same changes. A still larger cell might move a level by up to as much again, either way. Any other charge takes the change of the nearest one that was repeated without a trapped carrier. Where its own electron is spread and not trapped, that state takes the change of the one without it.", "As the Fermi level rises through the gap, the defect's charge seems to go from +1 to −1. (+1/−1) isn't settled, and came out 2.08 eV above the valence-band top and 0.24 eV below the conduction-band bottom. It takes more than one electron at once (negative U), and there the charge 0 lies 0.20 eV higher by a hydrogen-like estimate.", "Counting from the valence-band top, the study from r²SCAN's energies, in HSE06's gap of 2.3 eV, has (+1/−1) at 1.96 eV. That puts (+1/−1) 0.30 eV below HSE06's conduction-band bottom. Not all of that study's levels are settled.", "At a charge of +1, it has 4 Ga at 2.61 Å and 6 P at 2.79 Å. At a charge of −1, it has 6 P at 2.65 to 2.99 Å and 4 Ga at 2.71 to 2.86 Å, and one Ga atom has moved 1.5 Å off its site.", "In DD-RSH-CAM some of the charge is in a band at a charge of 0, so that state is left out.", "The defect's own relaxation in DD-RSH-CAM gained 0.03 eV at +1 and 0.03 eV at −1."]}, "run_times": ["HSE06 single point, with a search for lower states, in our DFT code (54 atoms): 87 s on 8 vCPUs (AMD EPYC).", "HSE06 relaxation, with a search for lower states, in our DFT code, 5 runs (54 to 55 atoms): 44 to 400 s each on 8 vCPUs (AMD EPYC).", "HSE06 band edges of the host in our DFT code (2 atoms): 6 s on 16 vCPUs (AMD EPYC).", "DD-RSH-CAM single point, with a search for lower states, in our DFT code (54 atoms): 125 s on 8 vCPUs (AMD EPYC).", "DD-RSH-CAM relaxation, with a search for lower states, in our DFT code, 5 runs (54 to 55 atoms): 57 to 722 s each on 8 vCPUs (AMD EPYC, Intel Xeon).", "DD-RSH-CAM band edges of the host in our DFT code (2 atoms): 6 s on 16 vCPUs (AMD EPYC).", "HSE06 single point of a reference in our DFT code (1 atoms): 9 s on 8 vCPUs (AMD EPYC).", "r²SCAN single point, with a search for lower states, in our DFT code, 3 runs (54 to 55 atoms): 28 to 48 s each on 8 vCPUs (AMD EPYC).", "r²SCAN single point of a reference in our DFT code (1 atoms): 6 s on 8 vCPUs (AMD EPYC)."]}